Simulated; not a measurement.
{"fragment": "CH3", "formula": "CH3", "covered_by": "acac*, 3 in the cell, or 1.7 a nm²", "abbreviations": {"acac": "acetylacetonate, C5H7O2"}, "face": "Rh(211)", "about": "Part of a network of reactions for the thermal atomic layer deposition of Rh on itself. The slab was cut from the crystal at rev-vdW-DF2's lattice (a = 3.811 Å), and is 8.4 Å thick, with its lowest 50% of atoms held. It has (111) terraces three atoms wide, between (100) steps. In rev-vdW-DF2's tests of this slab with Cl, CO and an adatom, a finer k-mesh than the energies' moved an energy of adsorption by up to 0.02 eV (1.3%), a wider cell (where the site was the same) by 0.006 eV (0.4%), and more held layers by 0.03 eV (1.7%), where the percentages are of those energies' mean size. The clean slab has no moment in rev-vdW-DF2, but r²SCAN+rVV10 has a magnetic state that is 2 meV an atom lower, which isn't used.", "method": "Plane-wave PAW DFT in our DFT code. rev-vdW-DF2 made the structures and vibrations, from starts that learned potentials proposed, and r²SCAN+rVV10, optB88-vdW and RPBE are single points on those structures. optB88-vdW is close kin to rev-vdW-DF2, so their agreement shows little. RPBE has no dispersion, so it binds large fragments too weakly, to the slab and to each other. A star marks what is adsorbed. Energies are electronic, with no zero-point energy unless they say so. PET-MAD ran with D3 dispersion. The slab is Rh120, with its lowest 60 atoms held, in a cell of 1.78 nm² by 25 Å, with a dipole correction. Its k-mesh is 2×2 shifted for structures and 2×2 shifted for energies, which are extrapolated from a Gaussian smearing of 0.2 eV. Each energy had a search for lower electronic states. rev-vdW-DF2's also tested for a magnet, and the other methods have spin only where it found one. In a bond or a structure the slab's atoms are marked (s) and the layer's (l), and z is from the slab's highest atom under the layer alone. Atoms count as bonded within 1.22 times the sum of their covalent radii plus 0.1 Å, and hollows of different stacking aren't told apart. Wavenumbers are with the slab held still, so by the reduced mass the stretch of a bond to one of its atoms is too low, by up to about half where that atom is much the lighter. The layer is held still too, so the stretch of a heavy atom's bond to one of its light atoms can be several times too low. The layer's copies are spectators, and whatever the equation names is added to them. Every structure has that same count, which stay whole on the slab but are arranged anew, and its energy is taken against the layer alone, as its own search arranged it, which needn't be the lowest way. What is added can squeeze the spectators into the rest of a small cell, which can cost more than on a wide face at this coverage. Only a metal atom that is added, bare or in a complex, may bond to spectators, and not if one of its ligands is their like. Any other bond to one counts as another species, and so as another step. Whether such a layer would form, or last at a process's temperature, isn't tested here.", "the_layer_alone_in_rev-vdW-DF2": {"copies_by_their_bonds": {"C to 1 Rh (×2); O to 1 Rh (×2)": 2, "C to 1 Rh (×3); O to 1 Rh (×2)": 1}}, "known_errors": ["Against 9 binding energies of H, O and small molecules on Ru, Rh and Ir, derived from measurements, the mean absolute error was 0.33 eV (29% of the mean size) in rev-vdW-DF2, 0.49 (43%) in r²SCAN+rVV10, 0.33 (29%) in optB88-vdW and 0.29 (25%) in RPBE. In rev-vdW-DF2, all of them were too strong. RPBE's error is mostly that of NH₃ and two alkanes, which it binds too weakly or not at all. In rev-vdW-DF2, 7 differences between them of over 0.2 eV (0.61 on average) were 25% off, and 100% had the right sign. So rev-vdW-DF2 missed our pass mark (0.2 eV and 25%, with differences under 50% off and 85% right in sign). Trends between faces are barely tested. No measured case had a halogen, a precursor or a large ligand, or was on Mo or a compound.", "That check is of clean faces. Among spectators only two values were checked, water's binding among O on Ru and CO's barrier to burning among O on Rh (with 0.44 of a layer, against the measured 0.5), and the mean absolute error was 0.18 eV (20% of the mean size) in rev-vdW-DF2, 0.33 (37%) in r²SCAN+rVV10, 0.18 (21%) in optB88-vdW and 0.27 (30%) in RPBE. These are too few for a pass.", "A lower arrangement may exist. A fragment that is no step's reactant has seldom had such a start.", "Of 161 random states and tops on covered faces, a search twice as long from another seed found one lower by over 0.1 eV for 29 (18%), by 1.12 eV at most, and only a higher one for 25. It found one for 1 of the 2 that had none.", "In 14 random cases with no spin in the narrower cells, VASP's r²SCAN+rVV10 gave the saddles' heights over their two ends within 0.008 eV of this program's on average (1.0% of their mean size), and 0.04 eV at worst."], "search": "The learned potential PET-MAD relaxed 66 starts, and then 32 changes to the lowest. Some were set aside, as it bonded to a spectator (10 starts). Another learned potential relaxed the lowest again. DFT relaxed 4 of the proposed structures.", "reaction": "CH3(g) → CH3*", "its_energy_eV": {"covered": {"rev-vdW-DF2": -2.42, "r²SCAN+rVV10": -2.39, "optB88-vdW": -2.35, "RPBE": -1.83, "range": "0.59 eV, 26% of their mean size (0.07 eV without RPBE)", "signs": "agree"}, "clean": {"rev-vdW-DF2": -2.43, "r²SCAN+rVV10": -2.4, "optB88-vdW": -2.35, "RPBE": -1.88}}, "rise_from_the_clean_face_eV": {"rev-vdW-DF2": 0.01, "r²SCAN+rVV10": 0.01, "optB88-vdW": -0.01, "RPBE": 0.05, "range": "0.06 eV, of values near zero (0.02 eV without RPBE)", "signs": "too near zero to tell"}, "in_rev-vdW-DF2": {"bonded": "C to 2 Rh; H to 1 Rh", "bonded_on_the_clean_face": "C to 2 Rh; H to 1 Rh", "bonds_to_the_slab_Å": {"C1–Rh(s)": [2.11, 2.3], "H3–Rh(s)": [1.96]}, "own_bonds_Å": {"C1–H2": 1.1, "C1–H3": 1.15, "C1–H4": 1.1}, "bader_charge_e": -0.18, "bader_charges_e": {"C1": -0.26, "H2": 0.04, "H3": 0.0, "H4": 0.03}, "work_function_eV": {"the_layer_alone": 4.52, "with_it": 4.45}, "wavenumbers_cm-1": "89 186 237 421 567 643 1200 1263 1380 2485 2927 3009", "to_the_nearest_spectators_Å": ["H4–H(l) 3.26", "H3–O(l) 3.42", "H4–H(l) 3.55"], "structure_Å": "C1 0.00 0.00 1.67; H2 -0.82 0.33 2.33; H3 0.05 -1.13 1.85; H4 0.97 0.40 1.98; Rh(s) -0.57 1.07 -0.05; Rh(s) -0.03 -1.50 -0.07; H(l) 2.85 2.97 2.71; O(l) 0.51 -4.51 2.05; H(l) 4.07 -1.33 2.02"}, "notes": ["Some of the clean face's values are from a cell of another width."], "run_times": ["a search for a fragment's layers with the learned potential PET-MAD (260 atoms): 11,988 s on 16 vCPUs (AMD EPYC).", "anneals by molecular dynamics, and relaxations with a learned potential, and not DFT (162 atoms): 139 s on one shared H100.", "relaxations with a learned potential, and not DFT, 2 runs (162 to 166 atoms): 3 s each on one shared H100.", "rev-vdW-DF2 relaxation of a slab in our DFT code, 8 runs (162 to 166 atoms): 449 to 1,946 s each on 16 vCPUs (AMD EPYC, Intel Xeon).", "rev-vdW-DF2 single point on a slab in our DFT code, with a search for lower electronic states, 4 runs (162 to 166 atoms): 250 to 531 s each on 16 vCPUs (AMD EPYC, Intel Xeon).", "a search for a fragment's poses with the learned potential PET-MAD (124 atoms): 188 s on 16 vCPUs (Intel Xeon).", "a search for a fragment's poses among spectators with the learned potential PET-MAD (166 atoms): 709 s on 16 vCPUs (AMD EPYC).", "r²SCAN+rVV10 single point on a slab in our DFT code, with a search for lower electronic states, 2 runs (162 to 166 atoms): 286 to 449 s each on 16 vCPUs (AMD EPYC, Intel Xeon).", "optB88-vdW single point on a slab in our DFT code, with a search for lower electronic states, 2 runs (162 to 166 atoms): 106 to 119 s each on 16 vCPUs (AMD EPYC).", "RPBE single point on a slab in our DFT code, with a search for lower electronic states, 2 runs (162 to 166 atoms): 114 to 128 s each on 16 vCPUs (Intel Xeon).", "rev-vdW-DF2 force constants of an adsorbate by finite differences in our DFT code (166 atoms): 1,659 s on 16 vCPUs (Intel Xeon)."]}